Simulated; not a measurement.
{"formula": "ZnVO3", "space_group": "Pnma", "property": "lattice thermal conductivity", "of": {"temperature_K": 300}, "method": {"name": "the phonons' Boltzmann equation with three-phonon, four-phonon and isotope scattering but none by spins, and wave-like tunnelling between branches, on forces from r²SCAN+U", "program": "The DFT code, phono3py 4.13 and FourPhonon 1.3, with our own scripts for the force constants", "known_error": "In our test of r²SCAN near 300 K on 44 crystals that are bonded in three dimensions, it lay typically 13% above single crystals' measured values and 50% above polycrystals', and one in ten was off by a factor of 2. None of those was a metal or a magnet, or held hydrogen."}, "notes": ["The crystal is taken as perfectly ordered, and any mixing of its elements on one kind of site, as in a solid solution, would usually lower the conductivity, and greatly if their masses differ widely.", "The conductivity is a mean over directions, for the perfect lattice as it is at 0 K, whether or not that survives to this temperature.", "The force constants were fitted to the forces in 70 randomly displaced supercells, with Born charges found by perturbation theory with PBEsol+U, on the crystal as relaxed in that, with a U of 2.4 eV on V.", "The forces are those of the antiferromagnetic state that was calculated, at 0 K. Heat that the spins carry is left out, and so is their scattering of phonons. That scattering would lower the lattice's part, above all where the spins are disordered. In our test at 300 K, MnF₂, MnO and MnTe, and NiO and Fe₂O₃ with a U, came out at 0.7 to 1.4 times their measured conductivities, but Cr₂O₃ at 3.4 times.", "The strongest bonds set the cubic forces' share, which says little of a loosely held atom.", "The carriers' medians are weighted by the heat that each mode carries, and that of the free path needn't be the product of the other two. These medians follow whichever modes still carry the heat, so more scattering can raise them.", "Branches are counted from the lowest at each wavevector.", "The phonons' mesh has 405 wavevectors, and a listed mode's share of the heat is that of all its equivalent wavevectors together. The modes nearest Γ also stand for the longer waves that the mesh misses, so their shares, and those of the lowest frequencies, depend on the mesh.", "Tunnelling between branches is in the conductivity, and is left out of the shares of the heat and of the medians.", "An element's sites are numbered in the order in which the structure lists them.", "The heat capacity and the diffusivity too are the vibrations' alone.", "Wavevectors q are in the reciprocal axes of the conventional cell.", "The remaining notes are on the crystal's structure and ground state.", "r²SCAN+U can choose the wrong magnetic order, or give one to a crystal that really has none.", "A U can give moments to a compound with one d electron that really has none, as it does the metal SrVO₃, and VO₂, whose ions really pair."], "caution": "The crystal's structure or ground state is in some doubt; see the notes after the results.", "structure": {"cell": {"a": 5.065, "b": 7.505, "c": 5.073}, "sites": [["Zn", "4c", 0.0327, 0.25, 0.4917], ["V", "4a", 0, 0, 0], ["O", "4c", 0.4281, 0.25, 0.3886], ["O", "8d", 0.1912, 0.5612, 0.3317]], "relaxed_in": "r²SCAN+U (U = 1 eV on V)", "starting_structure": "a calculated one from the Alexandria database"}, "values": {"conductivity_W_per_m_K": 5.3, "conductivity_by_axis_W_per_m_K": {"a": 5.5, "b": 5.1, "c": 5.2}, "isotopically_pure_conductivity_W_per_m_K": 5.3, "conductivity_in_100_nm_grains_W_per_m_K": 4.1, "conductivity_by_axis_within_one_100_nm_grain_W_per_m_K": {"a": 4.5, "b": 4.0, "c": 3.7}, "frequency_below_which_heat_is_carried_in_100_nm_grains_cm-1": {"50%": 108, "90%": 296}, "percent_of_heat_by_the_lowest_three_branches_in_100_nm_grains": 38, "lattice_thermal_diffusivity_mm2_per_s": 1.6, "isochoric_heat_capacity_MJ_per_m3_K": 3.34, "heat_carriers": {"median_free_path_nm": 15, "median_speed_km_per_s": 3.4, "median_lifetime_ps": 4.4, "percent_of_heat_capacity_that_carries_half_the_heat": 0.75}, "frequency_below_which_heat_is_carried_cm-1": {"50%": 81, "90%": 265}, "percent_of_heat_by_frequency_cm-1": {"0 to 50": 24, "50 to 100": 37, "100 to 150": 8, "150 to 200": 8, "200 to 250": 11, "250 to 300": 5, "300 to 350": 3, "over 350": 4}, "percent_of_heat_by_branch": {"1": 20, "2": 21, "3": 6, "4": 14, "5": 2, "6": 1, "7 to 60": 35}, "modes_that_carry_the_most_heat": [{"branch": 1, "at": "q = (0, 0, 1/9)", "equivalent_wavevectors": 2, "frequency_cm-1": 30, "speed_km_per_s": 4.0, "lifetime_ps": 82, "percent_of_heat": 5.4}, {"branch": 2, "at": "q = (0, 1/5, 0)", "equivalent_wavevectors": 2, "frequency_cm-1": 36, "speed_km_per_s": 4.0, "lifetime_ps": 60, "percent_of_heat": 5.0}, {"branch": 4, "at": "q = (0, 0, 1/9)", "equivalent_wavevectors": 2, "frequency_cm-1": 55, "speed_km_per_s": 7.2, "lifetime_ps": 22, "percent_of_heat": 4.5}, {"branch": 3, "at": "q = (1/9, 0, 0)", "equivalent_wavevectors": 2, "frequency_cm-1": 61, "speed_km_per_s": 7.5, "lifetime_ps": 15, "percent_of_heat": 3.4}, {"branch": 1, "at": "q = (1/9, 0, 0)", "equivalent_wavevectors": 2, "frequency_cm-1": 27, "speed_km_per_s": 3.5, "lifetime_ps": 55, "percent_of_heat": 2.7}, {"branch": 4, "at": "q = (0, 1/5, 1/9)", "equivalent_wavevectors": 4, "frequency_cm-1": 81, "speed_km_per_s": 5.7, "lifetime_ps": 10, "percent_of_heat": 2.6}, {"branch": 1, "at": "q = (1/9, 0, 1/9)", "equivalent_wavevectors": 4, "frequency_cm-1": 39, "speed_km_per_s": 3.4, "lifetime_ps": 26, "percent_of_heat": 2.2}, {"branch": 2, "at": "q = (1/9, 1/5, 0)", "equivalent_wavevectors": 4, "frequency_cm-1": 48, "speed_km_per_s": 3.9, "lifetime_ps": 15, "percent_of_heat": 1.9}], "heat_capacity_weighted_anharmonic_linewidth_percent_of_frequency": 3.8, "cubic_forces_at_classical_thermal_displacements_percent_of_harmonic": 17, "four_phonon_percent_of_heat_carrying_phonons_scattering": 7, "tunnelling_percent_of_conductivity": 17}, "ground_state": {"method": "r²SCAN+U", "program": "dft", "energy_above_hull_meV_per_atom": 73, "magnetic_order": "antiferromagnetic"}, "notes_on_the_results": {"notes": ["The conductivity would be 7% higher without four-phonon scattering, and unchanged in the relaxation-time approximation.", "Our own correction for the longest sound waves, which phono3py's mesh samples poorly, gives 13% of the conductivity.", "The grains' walls are taken to scatter every phonon. The conductivity in grains includes 0.91 W/(m K) of tunnelling, which was calculated again with the walls' scattering added to the modes' widths. The values by axis within one grain include tunnelling.", "Tunnelling isn't calculated again for the mean values without four-phonon scattering and with one isotope of each element, but is held at 0.91 W/(m K).", "By the fitted force constants, the lowest optical mode at Γ is 39 cm⁻¹, with 42% of its kinetic energy on Zn, 35% on O (29% on O2) and 23% on V; and the lowest mode of the waves that double the cell, at q = (1/2, 0, 1/2), is 69 cm⁻¹, moving the atoms mostly along b, with 67% of its kinetic energy on Zn, 19% on O (16% on O2) and 14% on V. Under 40 cm⁻¹ the fit can be off by tens of cm⁻¹, and can hide a weak instability. A mode can be low because its atoms are heavy, so these shares needn't show which atom is held most loosely. But a separate calculation by frozen waves gave 20 cm⁻¹ for the lowest optical mode at Γ. So at least one of the two calculations is off there, and the conductivity may be too.", "A separate calculation of its harmonic spectrum, by frozen waves, found no imaginary mode at its own wavevectors.", "The remaining notes are on the crystal's structure and ground state.", "Another structure of this formula, one built by analogy with a form of MgVO₃, in space group Cmcm, lies 68 meV per atom below the crystal."]}, "run_times": {"this_property": ["Drawing of randomly displaced supercells: 2 s on 4 vCPUs (Intel Xeon).", "r²SCAN+U single point, 74 runs (spin-polarised): from 30 s (60 atoms, 12 k-points) to 7.4 min (100 atoms, 18 k-points) on 16 vCPUs, summing to 1.8 h.", "PBEsol+U single point, 4 runs (20 atoms, spin-polarised): from 15 s (24 k-points, light settings) to 32 s (75 k-points) on 4 vCPUs (Intel Xeon), summing to 96 s.", "PBEsol+U single point (20 atoms, 192 k-points, spin-polarised): 15 s on 16 vCPUs (Intel Xeon).", "PBEsol+U search for the lowest filling of the orbitals, 2 runs (20 atoms, 18 k-points, spin-polarised, light settings): 16 s to 2.4 min each on 4 vCPUs (Intel Xeon).", "PBEsol+U relaxation (20 atoms, 96 k-points, spin-polarised, 6 steps): 18 s on 16 vCPUs (Intel Xeon).", "PBEsol+U single point with band energies, 2 runs (20 atoms, 192 k-points, spin-polarised): 12 s (bands at 41 k-points) and 31 s (bands at 176 k-points) on 16 vCPUs (Intel Xeon).", "PBEsol+U DFPT permittivity and Born charges with their ground state (20 atoms, 192 k-points, further k-points of its own for the field's response, spin-polarised): 3.9 min on 16 vCPUs (Intel Xeon).", "phono3py and FourPhonon, phonon Boltzmann transport with three-phonon scattering and randomly sampled four-phonon processes, after a fit of force constants to given forces (20 atoms, 405 three-phonon q-points): 3.6 min on 16 vCPUs (AMD EPYC).", "Together these used 31 vCPU-hours."]}}